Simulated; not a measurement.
{"formula": "K2Hg2(SO3)Cl4", "space_group": "P2_1/m", "property": "elastic stiffness", "method": {"name": "r²SCAN, from the stresses under strains of about 1% with the atoms relaxed, at 0 K", "program": "dft", "known_error": "In our tests of r²SCAN on semiconductors and insulators without moments, the bulk modulus was typically 6% from the measured one (167 crystals), and the shear modulus 4%, mostly too high (57)."}, "notes": ["The constants are the independent ones, in Voigt's notation, with x along a and y in the plane of a and b.", "The first three moduli are a polycrystal's, as Hill's means of Reuss's and Voigt's bounds, and they give the sound speeds and the Debye temperature. The hydrostatic bulk modulus is a single crystal's, in the limit of zero pressure. The minimum conductivity is Cahill's estimate of what vibrations alone would carry in the same solid fully disordered, at high temperature, and isn't the crystal's.", "An elastically stable crystal can still have unstable vibrations.", "The values leave out spin–orbit coupling.", "The remaining notes are on the crystal's structure and ground state.", "The gap in r²SCAN is typically 20 to 30% too narrow, by our tests."], "structure": {"cell": {"a": 9.612, "b": 5.997, "c": 10.253, "beta": 110.57}, "sites": [["K", "2e", 0.1014, 0.25, 0.1776], ["K", "2e", 0.628, 0.25, 0.9444], ["Hg", "2e", 0.0857, 0.25, 0.6336], ["Hg", "2e", 0.613, 0.25, 0.4723], ["O", "2e", 0.3521, 0.25, 0.9184], ["O", "4f", 0.1384, 0.0471, 0.9331], ["S", "2e", 0.1905, 0.25, 0.8823], ["Cl", "2e", 0.3382, 0.25, 0.5325], ["Cl", "2e", 0.4793, 0.25, 0.2311], ["Cl", "2e", 0.7769, 0.25, 0.7085], ["Cl", "2e", 0.9185, 0.25, 0.391]], "relaxed_in": "r²SCAN", "starting_structure": "a calculated one from the Materials Project"}, "values": {"bulk_modulus_GPa": 22.1, "shear_modulus_GPa": 7.9, "young_modulus_GPa": 21.1, "poisson_ratio": 0.34, "elastically_stable": true, "elastic_constants_GPa": {"C11": 35.6, "C12": 12.4, "C13": 15.9, "C22": 38.4, "C23": 15.3, "C33": 39.4, "C44": 4.7, "C55": 7.2, "C66": 6.9, "C15": 2.0, "C25": 0.6, "C35": 1.3, "C46": -0.6}, "density_g_per_cm3": 4.21, "hydrostatic_bulk_modulus_GPa": 21.9, "bulk_modulus_bounds_GPa": [21.9, 22.3], "shear_modulus_bounds_GPa": [7.3, 8.4], "universal_anisotropy_index": 0.75, "bulk_over_shear_modulus": 2.81, "young_moduli_along_x_y_z_GPa": [27.7, 31.1, 29.5], "linear_compressibilities_along_x_y_z_per_TPa": [17.6, 15.5, 12.6], "longitudinal_sound_speed_km_per_s": 2.78, "transverse_sound_speed_km_per_s": 1.37, "mean_sound_speed_km_per_s": 1.54, "debye_temperature_K": 161, "minimum_lattice_thermal_conductivity_W_per_m_K": 0.38}, "ground_state": {"method": "r²SCAN", "program": "dft", "energy_above_hull_meV_per_atom": 36, "magnetic_order": "none"}, "run_times": {"this_property": ["r²SCAN relaxation in a fixed cell for the elastic constants, 9 runs (24 atoms, 36 k-points): from 12 s (1 step) to 61 s (7 steps) on 16 vCPUs, summing to 5.1 min."]}}